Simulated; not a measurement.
{"material": "amorphous Hf₀.₇Ga₀.₃O₁.₈₅ on Si₃Ge", "family": "amorphous insulators on silicon, germanium and other cubic channels", "design": {"channel": "Si3Ge", "host": "Hf", "guest": "Ga", "share": 0.3, "nitrogen": 0}, "what": "one periodic stack of amorphous Hf₀.₇Ga₀.₃O₁.₈₅ and Si₃Ge(001), with two interfaces", "formula": "Ga12Hf28Ge24O90Si64", "method": "A stack is periodic, with two abrupt interfaces on Si₃Ge(001), and has no native oxide, interlayer, hydrogen or fixed charge. The insulator has just enough extra anions to take the electrons of the faces' cut bonds. The channel is an unstrained, ordered cell of eight atoms, and not a random alloy. The insulator was melted and quenched between the faces by the learned potential PET-MAD, with every mass set to 25 u, under restraints that keep the channel whole, its back bonds free of anions, the anions apart and the film unpolarised. Then r²SCAN relaxed it for up to about eight steps at one k-point, with the channel's inner planes held, and lined up the two sides by the potentials at their atoms. The insulator's edges are medians over 6 cells of the glass alone, which PET-MAD quenched and r²SCAN relaxed. They are from PBE0 with 1/ε∞ of exact exchange, in one snapshot of PET-MAD's zero-point and 300 K vibrations. The channel's edges are HSE06's at r²SCAN's lattice, with the valence edge raised as spin–orbit coupling raises r²SCAN's. The code is our DFT code, but for the channel's lattice and spin–orbit shift and the glass's ε∞, which are VASP's.", "check_against_measurements": {"summary": "This method failed its check, against internal photoemission from one group on 12 channels and photoemission from seven groups on silicon. Between channels, a change in the insulator's conduction edge over the channel's valence edge was 0.68 eV off (root mean square), where 0.5 was allowed and predicting no change gives 0.70. A change of insulator was 0.69 eV off for electrons, against 0.64, and 0.87 for holes, against 0.92. Without silica, both were about twice as far off as predicting no change. Against internal photoemission, the conduction edges of insulators other than silica lay 0.5 eV too low on silicon, on average, and 0.5 eV too high on germanium. Barriers for holes were 0.7 eV too high on average, and Al₂O₃'s and HfO₂'s on silicon 0.9 to 2.3 eV too high. Nine of the alloy channels weren't compared, SiGe among them. The channel's gap, which the barrier for electrons subtracts, is unchecked, as are the density, the permittivity and the bonds.", "properties": {}}, "caveats": ["The potential feels no long-range field, and it sets where the ions near the interface end up, and so the interface's dipole. Melting eight pairs again in r²SCAN moved their mean barriers by up to 0.7 eV, and the standard errors leave that out.", "A stack has a gap if r²SCAN gives it over 0.3 eV at its one k-point. The others are averaged in, and the mean is unsound if they are the majority.", "By our own rule, a cell is partly crystallised if its cations' strongest Bragg peak is over half a perfect crystal's. Glassy ones have 0.15 to 0.4 of it, and some lie between.", "The hybrid's gaps of these glasses can miss those of real films by about 2 eV either way. Silica's is 9.9 eV against a measured 8.9 (Afanas'ev and Stesmans, 2000)."], "against_photoemission": "This very pair wasn't compared. In the check's HfO₂ on Si, the insulator's conduction edge over the channel's valence edge is 0.65 eV below the median of 3 series of measurements (whose values span 0.1 eV), and the barrier for holes is 1.12 eV above the median of 6 series of measurements (whose values span 0.6 eV). In the check's Hf₀.₇Si₀.₃O₂ on Si, the insulator's conduction edge over the channel's valence edge is 0.37 eV below the median of 2 series of measurements (whose values span 0.5 eV), and the barrier for holes is 1.20 eV above the median of 2 series of measurements (whose values span 0.6 eV). In the check's Hf₀.₉Si₀.₁O₂ on Si, the insulator's conduction edge over the channel's valence edge is 0.25 eV below one group's measured value, and the barrier for holes is 0.63 eV above one group's measured value. This design may miss by another amount.", "this_stack": {"electron_barrier_ev": 2.034, "hole_barrier_ev": 3.019, "r2scan_gap_at_one_k_point_ev": 0.217}, "mean_of_all_stacks": {"electron_barrier_ev": 1.527, "hole_barrier_ev": 3.525, "percent_with_a_gap": 70.0}, "partly_crystallised": false, "strongest_bragg_peak_of_the_cations": 0.299, "mean_atom_of_the_channel_faces": {"bonds_to_insulator_anions": 2.0, "bonds_to_insulator_cations": 0.0, "bonds_along_the_face": 0.0, "share_with_under_four_bonds": 0.062}, "largest_force_left_ev_angstrom": 0.105, "quench_ps": 13.8, "structure_from_learned_potential": {"lattice_angstrom": [[10.99, 0.0, 0.0], [0.0, 10.99, 0.0], [0.0, 0.0, 30.399]], "sites_fractional": [["Si", 0.017, 0.0198, 0.4562], ["Si", 0.2193, 0.2262, 0.4553], ["Si", 0.0267, 0.524, 0.4605], ["Si", 0.2433, 0.7175, 0.4538], ["Si", 0.5034, 0.0306, 0.4634], ["Si", 0.7201, 0.2272, 0.4546], ["Si", 0.5287, 0.527, 0.4489], ["Si", 0.7331, 0.7301, 0.4633], ["Ge", 0.1166, 0.3745, 0.4112], ["Si", 0.371, 0.1279, 0.411], ["Ge", 0.1268, 0.8703, 0.4129], ["Si", 0.3801, 0.6242, 0.4047], ["Ge", 0.6251, 0.3718, 0.4074], ["Si", 0.873, 0.1256, 0.4108], ["Ge", 0.6169, 0.8767, 0.4176], ["Si", 0.8808, 0.6312, 0.4145], ["Si", 0.995, 0.2496, 0.3634], ["Ge", 0.2508, 0.9977, 0.364], ["Si", 0.9991, 0.7512, 0.3645], ["Ge", 0.2492, 0.4952, 0.3623], ["Si", 0.4952, 0.2488, 0.3627], ["Ge", 0.7473, 0.9964, 0.3654], ["Si", 0.5022, 0.7553, 0.3632], ["Ge", 0.7573, 0.5035, 0.3641], ["Si", 0.1236, 0.1264, 0.3163], ["Si", 0.3764, 0.3736, 0.3163], ["Si", 0.1236, 0.6264, 0.3163], ["Si", 0.3764, 0.8736, 0.3163], ["Si", 0.6236, 0.1264, 0.3163], ["Si", 0.8764, 0.3736, 0.3163], ["Si", 0.6236, 0.6264, 0.3163], ["Si", 0.8764, 0.8736, 0.3163], ["Si", 0.9986, 0.0014, 0.2721], ["Si", 0.2514, 0.2486, 0.2721], ["Si", 0.9986, 0.5014, 0.2721], ["Si", 0.2514, 0.7486, 0.2721], ["Si", 0.4986, 0.0014, 0.2721], ["Si", 0.7514, 0.2486, 0.2721], ["Si", 0.4986, 0.5014, 0.2721], ["Si", 0.7514, 0.7486, 0.2721], ["Ge", 0.1236, 0.3736, 0.227], ["Si", 0.3764, 0.1264, 0.227], ["Ge", 0.1236, 0.8736, 0.227], ["Si", 0.3764, 0.6264, 0.227], ["Ge", 0.6236, 0.3736, 0.227], ["Si", 0.8764, 0.1264, 0.227], ["Ge", 0.6236, 0.8736, 0.227], ["Si", 0.8764, 0.6264, 0.227], ["Si", 0.9986, 0.2486, 0.1808], ["Ge", 0.2514, 0.0014, 0.1808], ["Si", 0.9986, 0.7486, 0.1808], ["Ge", 0.2514, 0.5014, 0.1808], ["Si", 0.4986, 0.2486, 0.1808], ["Ge", 0.7514, 0.0014, 0.1808], ["Si", 0.4986, 0.7486, 0.1808], ["Ge", 0.7514, 0.5014, 0.1808], ["Si", 0.1236, 0.1264, 0.1356], ["Si", 0.3764, 0.3736, 0.1356], ["Si", 0.1236, 0.6264, 0.1356], ["Si", 0.3764, 0.8736, 0.1356], ["Si", 0.6236, 0.1264, 0.1356], ["Si", 0.8764, 0.3736, 0.1356], ["Si", 0.6236, 0.6264, 0.1356], ["Si", 0.8764, 0.8736, 0.1356], ["Si", 0.9979, 0.0045, 0.092], ["Si", 0.2514, 0.2493, 0.0892], ["Si", 0.0005, 0.4958, 0.0887], ["Si", 0.2542, 0.7486, 0.0917], ["Si", 0.4978, 0.0034, 0.092], ["Si", 0.7481, 0.2532, 0.0931], ["Si", 0.4931, 0.5055, 0.0922], ["Si", 0.7536, 0.747, 0.0906], ["Ge", 0.1152, 0.3555, 0.0398], ["Si", 0.3844, 0.1329, 0.0451], ["Ge", 0.1267, 0.8779, 0.0497], ["Si", 0.3835, 0.6333, 0.0443], ["Ge", 0.6094, 0.3692, 0.0503], ["Si", 0.8746, 0.1339, 0.0492], ["Ge", 0.6164, 0.8685, 0.049], ["Si", 0.8779, 0.6235, 0.0439], ["Si", 0.9778, 0.231, 0.9913], ["Ge", 0.2749, 0.9854, 0.0034], ["Si", 0.0276, 0.7353, 0.0052], ["Ge", 0.2385, 0.5146, 0.0027], ["Si", 0.5287, 0.2302, 0.9981], ["Ge", 0.7338, 0.0132, 0.0085], ["Si", 0.5003, 0.762, 0.9959], ["Ge", 0.7133, 0.515, 0.0054], ["O", 0.6323, 0.113, 0.8441], ["O", 0.6423, 0.1393, 0.9914], ["Ga", 0.9535, 0.9808, 0.9363], ["O", 0.6361, 0.6577, 0.9918], ["Hf", 0.2301, 0.7777, 0.6741], ["Ga", 0.1011, 0.7691, 0.9099], ["O", 0.4104, 0.5177, 0.9141], ["O", 0.0046, 0.8154, 0.9603], ["O", 0.0464, 0.9155, 0.8877], ["O", 0.7444, 0.0548, 0.5609], ["Hf", 0.2216, 0.2454, 0.6838], ["Hf", 0.7361, 0.2617, 0.8059], ["O", 0.9342, 0.2592, 0.5709], ["Hf", 0.9847, 0.0222, 0.8351], ["Hf", 0.4874, 0.6594, 0.6314], ["O", 0.3672, 0.4421, 0.761], ["Hf", 0.4987, 0.2895, 0.6244], ["O", 0.9462, 0.7215, 0.7292], ["O", 0.2232, 0.4284, 0.6801], ["Hf", 0.0399, 0.2949, 0.7924], ["O", 0.437, 0.2982, 0.86], ["O", 0.9763, 0.4734, 0.5062], ["Hf", 0.3868, 0.3753, 0.5371], ["O", 0.1648, 0.8576, 0.8025], ["Hf", 0.5423, 0.4002, 0.9012], ["O", 0.6537, 0.4106, 0.7048], ["O", 0.3888, 0.8916, 0.7607], ["O", 0.6172, 0.1264, 0.471], ["O", 0.3746, 0.1717, 0.7915], ["Hf", 0.3519, 0.9839, 0.5684], ["Ga", 0.0617, 0.1474, 0.583], ["O", 0.7868, 0.9553, 0.9562], ["O", 0.2464, 0.9457, 0.6453], ["O", 0.1331, 0.9122, 0.7208], ["O", 0.6518, 0.8595, 0.7816], ["O", 0.9745, 0.4047, 0.8595], ["O", 0.693, 0.2921, 0.6232], ["Hf", 0.7569, 0.9728, 0.7383], ["Ga", 0.3432, 0.3341, 0.808], ["O", 0.1254, 0.6298, 0.9932], ["O", 0.8414, 0.7818, 0.5973], ["O", 0.2693, 0.7704, 0.914], ["Ga", 0.2228, 0.5058, 0.7338], ["O", 0.7346, 0.1367, 0.7589], ["Hf", 0.2628, 0.0269, 0.7763], ["O", 0.852, 0.5564, 0.6856], ["O", 0.4556, 0.0735, 0.6121], ["O", 0.5269, 0.6282, 0.6971], ["O", 0.0231, 0.1068, 0.968], ["O", 0.4405, 0.0052, 0.5112], ["O", 0.4142, 0.2212, 0.6768], ["O", 0.3896, 0.8714, 0.9927], ["O", 0.9101, 0.1843, 0.8205], ["O", 0.5588, 0.66, 0.5655], ["O", 0.6319, 0.6212, 0.4688], ["Hf", 0.7391, 0.2314, 0.5611], ["Hf", 0.3173, 0.7469, 0.7942], ["Ga", 0.4, 0.6844, 0.5408], ["O", 0.1262, 0.1113, 0.81], ["O", 0.6837, 0.4699, 0.9479], ["O", 0.978, 0.999, 0.5966], ["Hf", 0.8864, 0.5594, 0.7583], ["O", 0.2625, 0.6081, 0.8336], ["Ga", 0.0333, 0.8309, 0.7607], ["O", 0.9127, 0.331, 0.9602], ["O", 0.1183, 0.1235, 0.4706], ["O", 0.3643, 0.0044, 0.8547], ["O", 0.2824, 0.0848, 0.715], ["O", 0.5742, 0.9877, 0.7078], ["Hf", 0.8563, 0.7358, 0.6668], ["O", 0.7186, 0.8024, 0.7019], ["O", 0.2996, 0.6311, 0.6429], ["Hf", 0.5441, 0.7977, 0.7253], ["O", 0.3236, 0.7607, 0.4958], ["O", 0.1218, 0.2528, 0.7367], ["O", 0.8908, 0.9646, 0.6908], ["O", 0.7633, 0.2891, 0.5004], ["Ga", 0.2349, 0.4894, 0.6157], ["O", 0.4646, 0.478, 0.4931], ["Hf", 0.7169, 0.4707, 0.6483], ["O", 0.0879, 0.6125, 0.8971], ["Hf", 0.4193, 0.0239, 0.6751], ["O", 0.8663, 0.3789, 0.7774], ["O", 0.5149, 0.7676, 0.9409], ["O", 0.3271, 0.5409, 0.5617], ["Hf", 0.5576, 0.4937, 0.7492], ["O", 0.6954, 0.8145, 0.8763], ["O", 0.4952, 0.2975, 0.9532], ["Ga", 0.7323, 0.66, 0.5701], ["O", 0.0992, 0.1612, 0.6452], ["O", 0.9567, 0.6421, 0.8116], ["O", 0.4868, 0.6704, 0.7761], ["O", 0.9563, 0.964, 0.5007], ["O", 0.5407, 0.0132, 0.9226], ["O", 0.1396, 0.6193, 0.4707], ["Hf", 0.6179, 0.717, 0.8221], ["O", 0.6869, 0.653, 0.6342], ["Hf", 0.3867, 0.9196, 0.9136], ["Hf", 0.05, 0.9778, 0.6603], ["O", 0.2743, 0.2845, 0.5003], ["O", 0.0532, 0.7891, 0.6526], ["O", 0.8665, 0.0529, 0.8875], ["O", 0.7714, 0.7641, 0.5157], ["O", 0.3262, 0.3386, 0.6028], ["O", 0.9099, 0.9319, 0.7849], ["O", 0.7182, 0.3425, 0.8748], ["O", 0.1862, 0.3638, 0.8264], ["O", 0.2041, 0.0825, 0.5635], ["Hf", 0.854, 0.4271, 0.9071], ["O", 0.8465, 0.6072, 0.918], ["O", 0.4426, 0.7616, 0.8506], ["O", 0.0773, 0.4713, 0.603], ["O", 0.5916, 0.3658, 0.7935], ["O", 0.2447, 0.6776, 0.7349], ["O", 0.7067, 0.5965, 0.7778], ["Hf", 0.8596, 0.9208, 0.5534], ["O", 0.3831, 0.8063, 0.5837], ["O", 0.6151, 0.5802, 0.8713], ["O", 0.4271, 0.8238, 0.6723], ["O", 0.2638, 0.0172, 0.9468], ["O", 0.8066, 0.5009, 0.5818], ["O", 0.5269, 0.4717, 0.6299], ["Ga", 0.3519, 0.6458, 0.8855], ["Hf", 0.6918, 0.9944, 0.8913], ["Hf", 0.6796, 0.6691, 0.9223], ["O", 0.5372, 0.279, 0.5576], ["Ga", 0.9615, 0.4363, 0.564], ["O", 0.0764, 0.4861, 0.7649], ["Hf", 0.086, 0.5394, 0.839], ["Ga", 0.4646, 0.1333, 0.8425]]}, "structure_after_r2scan": {"lattice_angstrom": [[10.99, 0.0, 0.0], [0.0, 10.99, 0.0], [0.0, 0.0, 30.399]], "sites_fractional": [["Si", 0.0172, 0.0159, 0.4524], ["Si", 0.2204, 0.222, 0.4514], ["Si", 0.0256, 0.5221, 0.4563], ["Si", 0.2445, 0.7128, 0.4494], ["Si", 0.5056, 0.029, 0.4582], ["Si", 0.7234, 0.2255, 0.4506], ["Si", 0.5265, 0.5217, 0.4449], ["Si", 0.7313, 0.7247, 0.4589], ["Ge", 0.1162, 0.3715, 0.4094], ["Si", 0.3721, 0.1265, 0.4083], ["Ge", 0.1287, 0.8681, 0.411], ["Si", 0.3798, 0.6203, 0.4015], ["Ge", 0.6267, 0.3697, 0.4048], ["Si", 0.8746, 0.1232, 0.4086], ["Ge", 0.6166, 0.8737, 0.4159], ["Si", 0.8811, 0.6305, 0.4123], ["Si", 0.9946, 0.2481, 0.3618], ["Ge", 0.2507, 0.9975, 0.3622], ["Si", 0.9995, 0.7506, 0.363], ["Ge", 0.2473, 0.493, 0.3607], ["Si", 0.4954, 0.2482, 0.3611], ["Ge", 0.7464, 0.9955, 0.364], ["Si", 0.502, 0.7538, 0.3618], ["Ge", 0.7577, 0.504, 0.3625], ["Si", 0.1236, 0.1264, 0.3163], ["Si", 0.3764, 0.3736, 0.3163], ["Si", 0.1236, 0.6264, 0.3163], ["Si", 0.3764, 0.8736, 0.3163], ["Si", 0.6236, 0.1264, 0.3163], ["Si", 0.8764, 0.3736, 0.3163], ["Si", 0.6236, 0.6264, 0.3163], ["Si", 0.8764, 0.8736, 0.3163], ["Si", 0.9986, 0.0014, 0.2721], ["Si", 0.2514, 0.2486, 0.2721], ["Si", 0.9986, 0.5014, 0.2721], ["Si", 0.2514, 0.7486, 0.2721], ["Si", 0.4986, 0.0014, 0.2721], ["Si", 0.7514, 0.2486, 0.2721], ["Si", 0.4986, 0.5014, 0.2721], ["Si", 0.7514, 0.7486, 0.2721], ["Ge", 0.1236, 0.3736, 0.227], ["Si", 0.3764, 0.1264, 0.227], ["Ge", 0.1236, 0.8736, 0.227], ["Si", 0.3764, 0.6264, 0.227], ["Ge", 0.6236, 0.3736, 0.227], ["Si", 0.8764, 0.1264, 0.227], ["Ge", 0.6236, 0.8736, 0.227], ["Si", 0.8764, 0.6264, 0.227], ["Si", 0.9986, 0.2486, 0.1808], ["Ge", 0.2514, 0.0014, 0.1808], ["Si", 0.9986, 0.7486, 0.1808], ["Ge", 0.2514, 0.5014, 0.1808], ["Si", 0.4986, 0.2486, 0.1808], ["Ge", 0.7514, 0.0014, 0.1808], ["Si", 0.4986, 0.7486, 0.1808], ["Ge", 0.7514, 0.5014, 0.1808], ["Si", 0.1236, 0.1264, 0.1356], ["Si", 0.3764, 0.3736, 0.1356], ["Si", 0.1236, 0.6264, 0.1356], ["Si", 0.3764, 0.8736, 0.1356], ["Si", 0.6236, 0.1264, 0.1356], ["Si", 0.8764, 0.3736, 0.1356], ["Si", 0.6236, 0.6264, 0.1356], ["Si", 0.8764, 0.8736, 0.1356], ["Si", 0.9977, 0.005, 0.0909], ["Si", 0.2507, 0.2495, 0.089], ["Si", 0.9983, 0.4971, 0.0877], ["Si", 0.2521, 0.7512, 0.0911], ["Si", 0.4972, 0.0034, 0.0913], ["Si", 0.7488, 0.2531, 0.0923], ["Si", 0.4941, 0.5046, 0.0914], ["Si", 0.7521, 0.7478, 0.0901], ["Ge", 0.1113, 0.3495, 0.038], ["Si", 0.382, 0.1321, 0.0439], ["Ge", 0.1242, 0.8779, 0.0469], ["Si", 0.3886, 0.64, 0.0434], ["Ge", 0.6116, 0.369, 0.0483], ["Si", 0.8733, 0.1334, 0.0469], ["Ge", 0.6159, 0.869, 0.0473], ["Si", 0.875, 0.6256, 0.0418], ["Si", 0.9733, 0.2264, 0.9874], ["Ge", 0.2732, 0.9859, 0.0013], ["Si", 0.0247, 0.7355, 0.0019], ["Ge", 0.2242, 0.5266, 0.0143], ["Si", 0.5274, 0.2289, 0.9972], ["Ge", 0.7318, 0.0145, 0.0063], ["Si", 0.5036, 0.7675, 0.9919], ["Ge", 0.7107, 0.5173, 0.0032], ["O", 0.6417, 0.1018, 0.8386], ["O", 0.6337, 0.1315, 0.9857], ["Ga", 0.9514, 0.975, 0.9316], ["O", 0.6272, 0.6559, 0.9863], ["Hf", 0.2253, 0.7641, 0.671], ["Ga", 0.1014, 0.7648, 0.9058], ["O", 0.424, 0.5237, 0.9124], ["O", 0.0011, 0.8114, 0.9558], ["O", 0.0507, 0.9122, 0.8837], ["O", 0.7433, 0.046, 0.5541], ["Hf", 0.2119, 0.2247, 0.6838], ["Hf", 0.7365, 0.2441, 0.8005], ["O", 0.9314, 0.248, 0.5664], ["Hf", 0.9856, 0.0099, 0.8293], ["Hf", 0.4852, 0.6352, 0.6299], ["O", 0.3695, 0.4263, 0.7579], ["Hf", 0.4944, 0.2672, 0.6209], ["O", 0.9387, 0.7075, 0.7212], ["O", 0.2213, 0.4079, 0.6772], ["Hf", 0.0379, 0.285, 0.79], ["O", 0.4406, 0.292, 0.8606], ["O", 0.9754, 0.4699, 0.5019], ["Hf", 0.3891, 0.3686, 0.5336], ["O", 0.1728, 0.8474, 0.7996], ["Hf", 0.5468, 0.3958, 0.9004], ["O", 0.6482, 0.3937, 0.7011], ["O", 0.3909, 0.8767, 0.7563], ["O", 0.6196, 0.1243, 0.4648], ["O", 0.3885, 0.1636, 0.7931], ["Hf", 0.3527, 0.985, 0.5632], ["Ga", 0.0582, 0.1374, 0.581], ["O", 0.7808, 0.9566, 0.9528], ["O", 0.2446, 0.9375, 0.6464], ["O", 0.1216, 0.8744, 0.7149], ["O", 0.6554, 0.8455, 0.776], ["O", 0.9704, 0.4082, 0.852], ["O", 0.6899, 0.2746, 0.6197], ["Hf", 0.7557, 0.9575, 0.7327], ["Ga", 0.3498, 0.3235, 0.8075], ["O", 0.1248, 0.6314, 0.9876], ["O", 0.8333, 0.7722, 0.5927], ["O", 0.2706, 0.7661, 0.9082], ["Ga", 0.2259, 0.4879, 0.7304], ["O", 0.7403, 0.1244, 0.7523], ["Hf", 0.2782, 0.018, 0.7826], ["O", 0.8516, 0.5356, 0.6817], ["O", 0.4553, 0.0634, 0.6105], ["O", 0.5285, 0.6106, 0.6939], ["O", 0.0166, 0.1041, 0.9623], ["O", 0.4425, 0.0037, 0.5059], ["O", 0.4033, 0.2043, 0.6732], ["O", 0.3891, 0.8733, 0.9864], ["O", 0.9098, 0.173, 0.818], ["O", 0.5526, 0.6619, 0.5644], ["O", 0.6297, 0.6168, 0.4633], ["Hf", 0.7368, 0.2221, 0.5568], ["Hf", 0.3191, 0.7338, 0.7893], ["Ga", 0.3918, 0.6831, 0.5392], ["O", 0.1267, 0.1026, 0.8055], ["O", 0.6892, 0.469, 0.9455], ["O", 0.978, 0.9859, 0.5916], ["Hf", 0.8882, 0.5437, 0.7502], ["O", 0.2709, 0.5936, 0.83], ["Ga", 0.0303, 0.7985, 0.761], ["O", 0.9173, 0.3287, 0.955], ["O", 0.1191, 0.1192, 0.4662], ["O", 0.3556, 0.9941, 0.8493], ["O", 0.279, 0.0725, 0.7189], ["O", 0.572, 0.9741, 0.7038], ["Hf", 0.8511, 0.7228, 0.6615], ["O", 0.7119, 0.7883, 0.6954], ["O", 0.2977, 0.6134, 0.6397], ["Hf", 0.5422, 0.7836, 0.7206], ["O", 0.3296, 0.7526, 0.4902], ["O", 0.1017, 0.2395, 0.7325], ["O", 0.8829, 0.9414, 0.6831], ["O", 0.7635, 0.2859, 0.497], ["Ga", 0.2341, 0.4726, 0.6127], ["O", 0.4665, 0.4692, 0.4891], ["Hf", 0.7152, 0.4505, 0.6447], ["O", 0.086, 0.6107, 0.8903], ["Hf", 0.4112, 0.0105, 0.6746], ["O", 0.865, 0.3647, 0.7716], ["O", 0.5254, 0.7868, 0.9369], ["O", 0.33, 0.5339, 0.5587], ["Hf", 0.56, 0.479, 0.7469], ["O", 0.6949, 0.8091, 0.8714], ["O", 0.4933, 0.298, 0.9525], ["Ga", 0.7272, 0.6503, 0.5669], ["O", 0.0941, 0.1441, 0.643], ["O", 0.9851, 0.6542, 0.7993], ["O", 0.4911, 0.656, 0.7721], ["O", 0.9541, 0.9567, 0.4959], ["O", 0.5239, 0.0359, 0.9078], ["O", 0.1392, 0.6166, 0.4657], ["Hf", 0.6209, 0.707, 0.8176], ["O", 0.6878, 0.6323, 0.6306], ["Hf", 0.3806, 0.9178, 0.9119], ["Hf", 0.0463, 0.9568, 0.6565], ["O", 0.2757, 0.2812, 0.4961], ["O", 0.054, 0.7733, 0.6425], ["O", 0.8634, 0.0353, 0.8814], ["O", 0.7692, 0.7553, 0.5111], ["O", 0.3284, 0.3273, 0.5981], ["O", 0.9127, 0.9193, 0.7793], ["O", 0.7191, 0.3379, 0.8731], ["O", 0.1891, 0.3553, 0.8222], ["O", 0.2028, 0.0803, 0.5601], ["Hf", 0.8552, 0.4255, 0.9025], ["O", 0.8457, 0.6071, 0.9114], ["O", 0.4469, 0.7536, 0.8451], ["O", 0.079, 0.4532, 0.5968], ["O", 0.5932, 0.352, 0.7908], ["O", 0.247, 0.6581, 0.7316], ["O", 0.7142, 0.5837, 0.7737], ["Hf", 0.8584, 0.9117, 0.5489], ["O", 0.3598, 0.8105, 0.577], ["O", 0.6202, 0.5728, 0.8666], ["O", 0.4251, 0.8065, 0.6677], ["O", 0.2587, 0.0163, 0.9441], ["O", 0.8023, 0.4876, 0.5763], ["O", 0.5267, 0.4533, 0.6258], ["Ga", 0.358, 0.6421, 0.8809], ["Hf", 0.6904, 0.9855, 0.8891], ["Hf", 0.6789, 0.6643, 0.918], ["O", 0.5362, 0.2662, 0.5535], ["Ga", 0.958, 0.4248, 0.5591], ["O", 0.076, 0.4716, 0.7604], ["Hf", 0.0926, 0.5344, 0.8332], ["Ga", 0.4721, 0.1231, 0.8482]]}, "definitions": "The barrier for holes is the channel's valence edge less the insulator's, and that for electrons is the insulator's conduction edge less the channel's. By our own rule, the glass's valence edge passes over one filled level for every 20 anions, which in oxides usually puts it 0.2 to 0.7 eV under the highest, and with nitrogen can put it further. Its conduction edge passes over up to as many empty levels that are spread over fewer than ten atoms.", "run_times": ["r²SCAN and HSE06 on the channel's crystal in our DFT code (8 atoms): 120 s on 16 vCPUs (Intel Xeon).", "melt, quench and vibrations of the glass with PET-MAD, 6 runs (114 atoms): 1,248 to 3,515 s each on 4 vCPUs (AMD EPYC, Intel Xeon).", "r²SCAN relaxation of the glass in our DFT code, 6 runs (114 atoms): 141 to 385 s each on 16 vCPUs (AMD EPYC).", "levels of the glass in our DFT code, once with HSE06 and twice with dielectric-dependent PBE0, 6 runs (114 atoms): 635 to 1,113 s each on 16 vCPUs (AMD EPYC, Intel Xeon).", "melt and quench of the insulator on the channel with PET-MAD, 10 runs (218 atoms): 560 to 1,276 s each on 16 vCPUs (AMD EPYC, Intel Xeon).", "r²SCAN relaxation of the stack in our DFT code, 10 runs (218 atoms): 152 to 430 s each on 16 vCPUs (AMD EPYC, Intel Xeon)."]}